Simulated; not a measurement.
{"formula": "SmGa6", "space_group": "P4/nbm", "property": "electron–phonon coupling and superconductivity", "method": {"name": "An attempt at harmonic phonons and their coupling to the electrons by linear response in r²SCAN, without spin–orbit coupling", "program": "our DFT code", "known_error": "In our tests, several metals that have been made had an imaginary phonon in PBEsol, and of the 48 that didn't, three had one in r²SCAN."}, "notes": ["The remaining notes are on the crystal's structure and ground state.", "Sm is calculated as trivalent, with its 4f electrons held in the core, so their moment and levels are left out. Its PAW file is pslibrary's, regenerated with an added f projector that was set by agreement with VASP."], "values": {"electron_phonon_coupling_lambda": null, "superconducting_temperature_without_4f_moments_K": null}, "structure": {"origin_choice": 2, "cell": {"a": 5.973, "c": 7.562}, "sites": [["Sm", "2c", 0.75, 0.25, 0], ["Ga", "4g", 0.25, 0.25, 0.161], ["Ga", "8m", 0.0528, 0.9472, 0.3473]], "relaxed_in": "r²SCAN", "starting_structure": "a calculated one from the Materials Project"}, "ground_state": {"method": "r²SCAN", "program": "our DFT code", "energy_above_hull_meV_per_atom": 0, "magnetic_order_without_4f_moments": "none"}, "notes_on_the_results": {"notes": ["No value is given. In r²SCAN it has an imaginary harmonic phonon, of 3.9i meV at Γ. The crystal may distort, or be held by its atoms' own motion, or the functional may be wrong. A mode this small can also come from too few k-points. Over the two modes of that frequency, Ga has 99% of the atoms' mean square displacement. That displacement is 90% in the plane of a and b and 10% along c. Of the mean square motion between Ga and its nearest neighbours (Ga), 2% is along the bonds and the rest across them."]}, "run_times": {"this_property": ["Our DFT code, r²SCAN single point, 2 runs (14 atoms): 7 s (36 k-points) and 22 s (360 k-points) on 4 vCPUs (AMD EPYC).", "Our DFT code, r²SCAN relaxation (14 atoms, 150 k-points, 2 steps): 9 s on 16 vCPUs (AMD EPYC).", "Our DFT code, r²SCAN DFPT electron–phonon coupling with its ground state, Boltzmann resistivity and Eliashberg equations, stopped early after an imaginary phonon (14 atoms, 108 k-points, 4-point q-mesh): 3.1 min on 60 vCPUs (Intel Xeon).", "Together these used 3.2 vCPU-hours."]}}